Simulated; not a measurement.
{"formula": "C10H10Cl2HgN6O2", "space_group": "P-1", "property": "electric field gradients and quadrupole couplings", "method": {"name": "r²SCAN+rVV10", "program": "dft", "known_error": "These runs use's own PAW data, which differ from the ground state's."}, "notes": ["The gradients are for atoms at rest. Vzz is the tensor's principal value of largest size. A coupling is the size of eQVzz/h, for the isotope's tabulated quadrupole moment Q (Stone, IAEA, INDC(NDS)-0833, 2021). A site's number counts its element's sites in the structure's order.", "Spin–orbit coupling is left out, which can move the gradients at and beside Hg. In our tests it moved some heavy elements' by next to nothing, and Bi's in Bi₂Se₃ by over half.", "We haven't compared a gradient at Hg with measurement, so the known error doesn't cover it.", "Our tests had no ²H, and no ¹⁴N in a molecule. Where water or a CH₃, NH₃ or NH₄ group turns, a measured coupling is an average, and can be far smaller.", "The remaining notes are on the crystal's structure and ground state.", "The gap in r²SCAN+rVV10 is typically 20 to 30% too narrow, by our tests."], "caution": "Some of these results are doubtful; see the notes after them.", "structure": {"cell": {"a": 3.727, "b": 6.346, "c": 14.454, "alpha": 101.48, "beta": 91.63, "gamma": 97.8}, "sites": [["Hg", "1a", 0, 0, 0], ["C", "2i", 0.0951, 0.5761, 0.8101], ["C", "2i", 0.0966, 0.4751, 0.7151], ["C", "2i", 0.125, 0.138, 0.2341], ["C", "2i", 0.1304, 0.2421, 0.3284], ["C", "2i", 0.282, 0.1357, 0.4014], ["O", "2i", 0.4168, 0.9667, 0.3744], ["N", "2i", 0.0135, 0.2297, 0.1655], ["N", "2i", 0.0152, 0.4344, 0.3543], ["N", "2i", 0.2727, 0.2319, 0.4914], ["H", "2i", 0.1842, 0.5022, 0.8667], ["H", "2i", 0.153, 0.3664, 0.5113], ["H", "2i", 0.1905, 0.3185, 0.6953], ["H", "2i", 0.2156, -0.0191, 0.2138], ["H", "2i", 0.3833, 0.1634, 0.5421], ["Cl", "2i", 0.3984, 0.7581, 0.0572]], "relaxed_in": "r²SCAN+rVV10", "starting_structure": "a measured one from the Crystallography Open Database"}, "values": {"sites": {"Hg": {"Vzz_1e21_V_per_m2": -21.1, "asymmetry": 0.61, "Vzz_axis": "towards a neighbouring Cl", "isotope": "201Hg", "quadrupole_coupling_size_MHz": 198, "highest_NQR_line_MHz": 105}, "C1": {"Vzz_1e21_V_per_m2": 3.81, "asymmetry": 0.64}, "C2": {"Vzz_1e21_V_per_m2": 3.4, "asymmetry": 0.6}, "C3": {"Vzz_1e21_V_per_m2": 3.81, "asymmetry": 0.63}, "C4": {"Vzz_1e21_V_per_m2": 2.73, "asymmetry": 0.5}, "C5": {"Vzz_1e21_V_per_m2": 3.78, "asymmetry": 0.18}, "O": {"Vzz_1e21_V_per_m2": -13.7, "asymmetry": 0.43, "isotope": "17O", "quadrupole_coupling_size_MHz": 8.47, "highest_NQR_line_MHz": 2.46}, "N1": {"Vzz_1e21_V_per_m2": -8.64, "asymmetry": 0.53, "isotope": "14N", "quadrupole_coupling_size_MHz": 4.27, "highest_NQR_line_MHz": 3.76}, "N2": {"Vzz_1e21_V_per_m2": -10.2, "asymmetry": 0.49, "isotope": "14N", "quadrupole_coupling_size_MHz": 5.02, "highest_NQR_line_MHz": 4.38}, "N3": {"Vzz_1e21_V_per_m2": -5.26, "asymmetry": 0.39, "isotope": "14N", "quadrupole_coupling_size_MHz": 2.6, "highest_NQR_line_MHz": 2.2}, "H1": {"Vzz_1e21_V_per_m2": 2.57, "asymmetry": 0.07, "isotope": "2H", "quadrupole_coupling_size_MHz": 0.178, "highest_NQR_line_MHz": 0.136}, "H2": {"Vzz_1e21_V_per_m2": 3.39, "asymmetry": 0.15, "isotope": "2H", "quadrupole_coupling_size_MHz": 0.234, "highest_NQR_line_MHz": 0.184}, "H3": {"Vzz_1e21_V_per_m2": 2.62, "asymmetry": 0.09, "isotope": "2H", "quadrupole_coupling_size_MHz": 0.181, "highest_NQR_line_MHz": 0.14}, "H4": {"Vzz_1e21_V_per_m2": 2.59, "asymmetry": 0.04, "isotope": "2H", "quadrupole_coupling_size_MHz": 0.179, "highest_NQR_line_MHz": 0.136}, "H5": {"Vzz_1e21_V_per_m2": 2.66, "asymmetry": 0.21, "isotope": "2H", "quadrupole_coupling_size_MHz": 0.184, "highest_NQR_line_MHz": 0.147}, "Cl": {"Vzz_1e21_V_per_m2": 11.0, "asymmetry": 0.82, "isotope": "35Cl", "quadrupole_coupling_size_MHz": 21.8, "highest_NQR_line_MHz": 12.0}}}, "ground_state": {"method": "r²SCAN+rVV10", "program": "dft", "energy_above_hull_meV_per_atom": 217, "magnetic_order": "none"}, "notes_on_the_results": {"notes": ["Where the asymmetry is near 1, Vzz's sign and axis say little.", "The remaining notes are on the crystal's structure and ground state.", "Its volume ends 7% smaller than in the measured structure from which it began. The calculation leaves out thermal and zero-point expansion."]}, "run_times": {"this_property": ["r²SCAN+rVV10 single point with electric field gradients (31 atoms, 120 k-points): 75 s on 4 vCPUs (Intel Xeon)."]}}